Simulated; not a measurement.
{"material": "amorphous Al₇₃Si₂₇ oxide", "nominal_atomic_percent": {"Al": 27.7, "O": 62.05, "Si": 10.25}, "how_its_cells_were_made": "The learned potential PET-MAD-S 1.6 cooled 6 melts of about 101 atoms (starting temperature 3500 to 4100 K) at 77 to 90 K/ps, with its pressure corrected to DFT's, to 45% of their starting temperature, and then to 300 K in a few ps. VASP, in r²SCAN+rVV10 without spin, then relaxed each glass's atoms and volume at 0 K. Springs kept the hot anions from pairing. So fast a quench leaves more disorder than a real glass has, and the composition may really crystallise or unmix.", "cell": "Number 2 of 6. One cell's values scatter about the glass's.", "atoms_in_the_cell": {"Al": 28, "O": 62, "Si": 10}, "structure": {"method": "A learned potential's quench, last relaxed in r²SCAN+rVV10 by our DFT code.", "cubic_cell_side_angstrom": 10.501, "positions_angstrom": {"Al": [[2.64, 2.78, 9.81], [5.52, 8.09, 4.82], [4.17, 9.92, 3.19], [7.89, 8.15, 7.07], [9.84, 2.73, 8.9], [1.13, 0.42, 9.06], [3.38, 9.11, 8.51], [9.52, 5.97, 6.14], [4.57, 0.43, 0.32], [0.2, 3.18, 3.06], [9.15, 2.01, 0.89], [4.21, 4.34, 8.16], [6.8, 0.77, 7.53], [6.74, 0.11, 2.85], [7.79, 3.23, 3.61], [0.67, 8.51, 7.19], [4.5, 5.3, 10.43], [8.01, 4.28, 0.93], [4.72, 4.78, 5.56], [9.19, 2.02, 5.92], [2.14, 7.99, 4.75], [7.37, 3.96, 7.0], [1.11, 0.29, 2.08], [7.97, 7.58, 3.8], [8.9, 7.04, 0.38], [6.08, 1.89, 5.2], [3.61, 1.37, 7.15], [8.97, 9.95, 9.22]], "O": [[7.9, 9.13, 2.89], [7.32, 8.18, 5.41], [10.31, 6.99, 9.89], [3.17, 4.84, 6.64], [5.69, 1.0, 9.57], [3.01, 4.46, 10.07], [9.26, 6.46, 4.43], [2.68, 0.16, 8.1], [4.5, 6.15, 8.75], [1.03, 0.46, 3.82], [4.6, 5.19, 3.89], [9.26, 7.08, 2.14], [0.45, 4.99, 6.16], [1.85, 7.12, 6.27], [6.99, 2.48, 8.21], [1.09, 7.35, 3.56], [3.83, 9.31, 10.23], [9.64, 7.66, 6.9], [1.5, 5.7, 8.46], [1.88, 3.09, 3.8], [9.4, 3.58, 10.32], [7.74, 9.8, 7.98], [1.87, 8.16, 8.55], [5.38, 3.91, 9.66], [5.58, 4.34, 7.06], [6.92, 4.59, 2.62], [8.86, 3.27, 2.17], [4.97, 5.97, 1.39], [2.2, 7.36, 0.37], [7.03, 3.48, 5.27], [10.41, 9.52, 2.0], [1.39, 10.08, 0.09], [6.8, 7.35, 8.15], [9.17, 3.08, 7.33], [4.41, 2.91, 5.09], [2.52, 1.35, 5.72], [0.28, 4.93, 2.73], [5.71, 9.81, 4.15], [10.5, 0.95, 6.29], [3.75, 8.44, 4.28], [1.43, 9.37, 5.79], [9.47, 2.82, 4.4], [8.09, 5.5, 6.86], [2.67, 9.55, 2.11], [5.24, 0.97, 6.65], [8.59, 8.88, 0.17], [7.74, 5.82, 0.24], [7.16, 2.72, 0.47], [1.07, 2.19, 9.1], [9.32, 1.09, 9.73], [6.31, 7.05, 3.43], [0.34, 1.85, 1.7], [5.13, 6.68, 6.04], [5.33, 10.3, 1.75], [3.67, 1.07, 3.42], [4.62, 8.58, 7.54], [3.52, 2.71, 8.21], [6.73, 1.74, 3.53], [3.29, 1.58, 0.34], [8.22, 0.58, 1.61], [10.48, 9.76, 8.32], [7.64, 1.13, 6.01]], "Si": [[3.1, 2.24, 4.32], [10.39, 6.38, 3.15], [2.46, 8.96, 0.62], [1.16, 0.44, 5.36], [1.34, 6.9, 9.53], [5.67, 5.64, 2.8], [5.32, 7.1, 7.65], [1.75, 5.59, 6.84], [6.26, 2.55, 9.67], [8.89, 9.6, 1.68]]}}, "density": {"method": "The volume that VASP's r²SCAN+rVV10 gave after the learned potential's quench.", "known_error": "It was 4% from the measured density (root mean square) in 45 oxide glasses and dense films.", "g_per_cm3": 2.91}, "thermal_conductivity": {"method": "Calculated by the harmonic theory of Allen and Feldman, in r²SCAN+rVV10 without spin, by our plane-wave PAW DFT code. That relaxed the cell's atoms again at its volume, to 0.003 eV/Å, and found its force constants by perturbation theory, at 500 eV and Γ. They were interpolated to 4×4×4 wavevectors, with the long-ranged forces of the Born charges. A mode's diffusivity sums its couplings to the others by the heat flux, and we gave that sum's delta function a Gaussian's standard deviation of 1.5 meV, which is four spacings of the lower half of the modes. The modes have Bose–Einstein statistics, and the structure is frozen at every temperature. Anharmonicity, the long free paths of sound waves, any electrons' heat and a film's interfaces are left out.", "known_error": "It usually reads low, and it failed its check on films. For about 55 bulk oxide glasses at room temperature, it gave a median 0.8 of the measured value, and 0.65 to 1.1 for eight in ten. About a quarter of those were measured as diffusivities, which we multiplied by our own heat capacities. For 19 oxide and nitride films the median was 0.8 too, but that range was 0.5 to 1.6, and it predicted the changes between one laboratory's films no better than assuming none. In–Zn and In–Ga–Zn oxides read 0.45 to 0.75, and no oxide of Hf or Zr could be checked. Other temperatures are nearly unchecked, and the cold values can be much lower still, as Si₃N₄'s was at 100 K.", "at_300_k_w_per_m_k": 1.2, "along_x_y_and_z_at_300_k_w_per_m_k": [1.24, 1.14, 1.23], "by_temperature_w_per_m_k": {"100 K": 0.486, "150 K": 0.749, "200 K": 0.948, "250 K": 1.09, "300 K": 1.2, "400 K": 1.34, "500 K": 1.43, "600 K": 1.48}}, "dielectric_response": {"method": "Perturbation theory in r²SCAN+rVV10 by our DFT code, on a shifted 2×2×2 mesh, with the ions' part from the harmonic modes at Γ. One soft mode can dominate that part in a cell.", "known_error": "These weren't themselves checked against measurements. In 356 oxide cells both constants were a median 2% above those of a method in VASP, whose static constant erred by about 25% against measured oxides. That one was 1.6 to 1.8 times too high for five of nine films with much La or Zr, and only 0.4 to 0.6 of the four highest measured constants, those of Nb₂O₅, SrTa₂O₆, LaLuO₃ and a bismuth borate.", "electronic_dielectric_constant": 2.64, "static_dielectric_constant": 7.31, "mean_born_charges_e": {"Al": 2.77, "O": -1.76, "Si": 3.12}}, "run_times": ["r²SCAN+rVV10 relaxation, perturbation theory with a field and Allen–Feldman sums in our DFT code (100 atoms): 352 s on 16 vCPUs (AMD EPYC)."]}